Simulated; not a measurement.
{"material": "Hf0.5Zr0.5O2 with Y on 6.25% of the cation sites and compensating vacancies on 1.56% of the O sites, as a (001) film at +2% biaxial strain", "wanted": "its permittivity, stiffness and piezoelectric constants", "series": ["Hf0.5Zr0.5O2 with 2 X on cation sites and 1 anion vacancy, in a cell of 32 formula units, as a (001) film at +2% strain: the element X changes", "Hf0.5Zr0.5O2 with 2 Y on cation sites and 1 anion vacancy, in a cell of 32 formula units, as a (001) film: the strain changes", "Fluorite oxides with 2 Y on cation sites and 1 anion vacancy, in a cell of 32 formula units, as a (001) film at +2% strain: the host changes", "Hf0.5Zr0.5O2 with 2n Y on cation sites and n anion vacancies, in a cell of 32 formula units, as a (001) film at +2% strain: the number n changes"], "method": "Plane-wave PAW DFT in our DFT code, at 0 K, in a neutral periodic cell of 32 formula units, Hf15Zr15Y2O63, with a smooth cutoff centred at 570 eV (510 in HSE06). Structures were searched with the learned potential PET-MAD, and relaxed on the forces of r²SCAN+rVV10. The cations are in one fixed quasi-random arrangement. Vacancies and guest anions are on the lowest sites that a search of each stress-free phase found. The search for the tetragonal phase leans against forms in which Hf and Zr lose their eighth bond, so such a form can lie lower. The film is a bulk cell with no surfaces, whose plane is held at this strain from the same composition's stress-free polar phase (positive is tensile). It can stretch and shear out of that plane. The other phases are clamped to that plane, each in the lowest of the orientations that fit it best. One that wasn't found may last in an orientation that fits less well. Values in r²SCAN, PBEsol and LDA are each relaxed again in that functional, on its own lattice. Gaps are between the last filled and the first empty level on four k-points that include Γ, after a search for lower electronic states, and HSE06's are on the r²SCAN+rVV10 structures. Optical permittivities and Born charges are by perturbation theory, on k-points that our DFT code refines. The ions' harmonic response, the stiffness and the Berry phases are by finite differences on the k-point (¼, ¼, ¼).", "definitions": "Permittivities are relative and at fixed strain, stiffnesses are at fixed field, and piezoelectric constants are the proper ones. All are those of one domain, with no part from moving walls, hopping defects or a change of phase. Axes 1, 2 and 3 are x, y and z, which lie along or near each cell's a, b and c. In the polar phase a is the long axis, and c points along the polarisation as counted from the fluorite structure. The tetragonal phase has a cell like the fluorite's, and its fourfold axis is that of its largest shift, which is usually a. d33f is along the normal of the film, with the plane across it clamped. A mean is a third of the trace. Stiffnesses are the slopes of the stress in the strained state, and C13 is that of σ3. The effective polar frequency is that at which one vibration with all the Born charges' strength would give the ions' part of the permittivity. The shifts are means along axis 3, for a field or a strain along it, and linearity is tested only there. Coordinations are Hoppe's effective ones.", "known_errors": ["Mean errors of r²SCAN+rVV10 against measurements at room temperature, with marks that were set beforehand: monoclinic and polar fluorites' static permittivity, 17% on 4 values (mark 25%); bulk yttria-stabilised zirconia's static permittivity, 21% on 4 values (mark 20%) and 44% on 1 change with doping, which misses; doped tetragonal and cubic films' static permittivity, 41% on 6 values (mark 25%), which misses; yttria-stabilised zirconia's optical permittivity, 9% on 1 value (mark 10%).", "For HfO2 and its alloys alone, the sizes were off by these amounts: static permittivity −31 to +145% (8 values).", "For ZrO2 and its alloys alone, the sizes were off by these amounts: static permittivity −11 to +27% (6 values); optical permittivity +9% (1 value).", "Laboratories differ by up to about half on these permittivities. Stiffnesses, piezoelectric constants, strained films and uncompensated vacancies weren't checked against measurements.", "Against denser k-meshes, in one or two doped cells, the semilocal permittivities, stiffnesses and e33 moved by 0.2% at most, and the shears' e by under 2%, but the one k-point splits tetragonal HfO2's two equal principal values by up to 6%.", "In 16 polar cells VASP, along our DFT code's patterns of shifts, differed on average by 2.9% in the ions' part of ε33, 3.7% in e33 and 0.6% in C33.", "In 3 doped hafnias, the standard deviation between two or three quasi-random arrangements was 0 to 2% in the monoclinic phase's mean static permittivity, 1 to 5% in the polar one's, 18 to 39% in the tetragonal one's and 7 to 43% in e33.", "In 5 doped zirconias, the standard deviation between two or three quasi-random arrangements was 0 to 1% in the monoclinic phase's mean static permittivity, 1 to 10% in the polar one's, 2 to 7% in the tetragonal one's and 3 to 32% in e33."], "doubts": ["Some of these results are doubtful; see the notes after them."], "phases": {"polar orthorhombic (Pca2₁)": {"mean_static_permittivity": {"r²SCAN+rVV10": 25.1, "r²SCAN": 26.2, "PBEsol": 26.6, "LDA": 24.7}, "static_permittivity_normal_to_the_film": {"r²SCAN+rVV10": 26.4, "r²SCAN": 27.7, "PBEsol": 27.4, "LDA": 25.3}, "static_permittivity_11_22_33": {"r²SCAN+rVV10": [21.1, 27.8, 26.4], "r²SCAN": [21.4, 29.6, 27.7], "PBEsol": [22.5, 30.0, 27.4], "LDA": [21.4, 27.4, 25.3]}, "mean_optical_permittivity": {"r²SCAN+rVV10": 4.81, "r²SCAN": 4.78, "PBEsol": 5.23, "LDA": 5.24}, "e33_C_per_m2": {"r²SCAN+rVV10": -1.99, "r²SCAN": -1.93, "PBEsol": -1.9, "LDA": -2.01}, "e31_C_per_m2": {"r²SCAN+rVV10": -2.6, "r²SCAN": -3.13, "PBEsol": -2.53, "LDA": -1.89}, "e32_C_per_m2": {"r²SCAN+rVV10": -1.86, "r²SCAN": -1.97, "PBEsol": -1.79, "LDA": -1.63}, "e15_C_per_m2": {"r²SCAN+rVV10": -0.49, "r²SCAN": -0.6, "PBEsol": -0.51, "LDA": -0.37}, "e24_C_per_m2": {"r²SCAN+rVV10": 0.47, "r²SCAN": 0.42, "PBEsol": 0.5, "LDA": 0.56}, "d33f_pm_per_V": {"r²SCAN+rVV10": -5.8, "r²SCAN": -5.63, "PBEsol": -5.76, "LDA": -5.88}, "C11_C22_C33_GPa": {"r²SCAN+rVV10": [260, 358, 346], "r²SCAN": [213, 352, 347], "PBEsol": [253, 344, 333], "LDA": [311, 367, 343]}, "C23_C13_C12_GPa": {"r²SCAN+rVV10": [108, 77, 82], "r²SCAN": [106, 62, 63], "PBEsol": [107, 79, 82], "LDA": [116, 101, 109]}, "C44_C55_C66_GPa": {"r²SCAN+rVV10": [82, 65, 97], "r²SCAN": [79, 54, 90], "PBEsol": [76, 60, 92], "LDA": [82, 73, 104]}, "gap_eV": {"r²SCAN+rVV10": 3.77, "r²SCAN": 3.86, "PBEsol": 3.39, "LDA": 3.34, "HSE06": 4.88}, "lattice_constants_A": {"r²SCAN+rVV10": [5.368, 5.156, 5.032], "r²SCAN": [5.384, 5.168, 5.05], "PBEsol": [5.358, 5.151, 5.023], "LDA": [5.311, 5.112, 4.975]}, "what_explains_them_in_r²SCAN+rVV10": {"angles_deg": [89.7, 90.1, 90.0], "volume_per_cation_site_A3": 34.81, "density_g_per_cm3": 7.798, "by_element": {"Y": {"coordination": 6.3, "bond_A": 2.275, "bader_charge_e": 2.24, "mean_born_charge_e": 3.95, "shift_against_O_pm_per_MV_per_cm": 1.08, "shift_against_O_pm_per_percent_of_strain": -2.04}, "Hf": {"coordination": 6.6, "bond_A": 2.143, "bader_charge_e": 2.73, "mean_born_charge_e": 5.21, "shift_against_O_pm_per_MV_per_cm": 0.89, "shift_against_O_pm_per_percent_of_strain": -1.33}, "Zr": {"coordination": 6.5, "bond_A": 2.152, "bader_charge_e": 2.69, "mean_born_charge_e": 5.28, "shift_against_O_pm_per_MV_per_cm": 0.97, "shift_against_O_pm_per_percent_of_strain": -1.35}, "O": {"coordination": 3.3, "bond_A": 2.152, "bader_charge_e": -1.36, "mean_born_charge_e": -2.62}}, "mean_stress_in_the_plane_GPa": 8.0, "anions'_mean_polar_shift_A": 0.251, "vacancies'_and_guest_anions'_sites": [{"what": "anion vacancy", "bonded_sites": ["Hf", "Y", "Zr"], "nearest_dopant_A": 2.1}], "effective_polar_frequency_per_cm": 282, "ions'_part_of_the_permittivity_33": {"linear": 21.7, "between fields of ±1 MV/cm": 21.7}, "with_the_ions_clamped": {"e33_C_per_m2": 0.55, "C33_GPa": 410}, "ions'_part_of_e33_C_per_m2": {"linear": -2.54, "between strains of ±0.5%": -2.54}}}, "tetragonal (P4₂/nmc)": {"orientation": "It has its fourfold axis in the film's plane.", "mean_static_permittivity": {"r²SCAN+rVV10": 17.7, "r²SCAN": 18.0}, "static_permittivity_normal_to_the_film": {"r²SCAN+rVV10": 19.5, "r²SCAN": 19.8}, "static_permittivity's_principal_values": {"r²SCAN+rVV10": [14.0, 19.0, 20.1], "r²SCAN": [14.1, 19.3, 20.5]}, "mean_optical_permittivity": {"r²SCAN+rVV10": 4.59, "r²SCAN": 4.56}, "gap_eV": {"r²SCAN+rVV10": 4.52, "r²SCAN": 4.59, "HSE06": 5.65}, "lattice_constants_A": {"r²SCAN+rVV10": [5.368, 5.156, 5.152], "r²SCAN": [5.384, 5.168, 5.17]}, "share_of_Hf_and_Zr_with_eight_bonds_of_those_that_vacancies_allow": {"r²SCAN+rVV10": 0.0, "r²SCAN": 0.0}, "no_value": {"PBEsol": "It distorted past our own limits for counting it as that phase. It ended 0.42 Å rms from the pure tetragonal phase, with 8 atoms over 0.7 Å from its sites, and 27% of the way to the antipolar phase.", "LDA": "It distorted past our own limits for counting it as that phase. It ended 0.42 Å rms from the pure tetragonal phase, with 8 atoms over 0.7 Å from its sites, and 27% of the way to the antipolar phase."}, "what_explains_them_in_r²SCAN+rVV10": {"angles_deg": [90.1, 81.2, 90.0], "volume_per_cation_site_A3": 35.22, "density_g_per_cm3": 7.707, "by_element": {"Y": {"coordination": 6.7, "bond_A": 2.272, "bader_charge_e": 2.25, "mean_born_charge_e": 3.9, "shift_against_O_pm_per_MV_per_cm": 0.62}, "Hf": {"coordination": 6.3, "bond_A": 2.115, "bader_charge_e": 2.71, "mean_born_charge_e": 5.06, "shift_against_O_pm_per_MV_per_cm": 0.59}, "Zr": {"coordination": 6.4, "bond_A": 2.129, "bader_charge_e": 2.68, "mean_born_charge_e": 5.16, "shift_against_O_pm_per_MV_per_cm": 0.6}, "O": {"coordination": 3.3, "bond_A": 2.13, "bader_charge_e": -1.36, "mean_born_charge_e": -2.56}}, "mean_stress_in_the_plane_GPa": 0.1, "anions'_mean_tetragonal_shift_along_a_b_c_A": [0.39, 0.0, 0.01], "vacancies'_and_guest_anions'_sites": [{"what": "anion vacancy", "bonded_sites": ["Hf", "Zr", "Zr"], "nearest_dopant_A": 4.2}], "effective_polar_frequency_per_cm": 343, "ions'_part_of_the_permittivity_33": {"linear": 14.8, "between fields of ±1 MV/cm": 14.8}}}, "monoclinic (P2₁/c)": {"orientation": "It has its long axis (when stress-free) in the film's plane and its twofold axis in the film's plane.", "mean_static_permittivity": {"r²SCAN+rVV10": 18.1, "r²SCAN": 18.5, "PBEsol": 19.0, "LDA": 18.0}, "static_permittivity_normal_to_the_film": {"r²SCAN+rVV10": 20.2, "r²SCAN": 20.6, "PBEsol": 21.3, "LDA": 20.2}, "static_permittivity's_principal_values": {"r²SCAN+rVV10": [15.6, 18.4, 20.2], "r²SCAN": [16.0, 18.8, 20.7], "PBEsol": [16.4, 19.2, 21.3], "LDA": [15.5, 18.2, 20.2]}, "mean_optical_permittivity": {"r²SCAN+rVV10": 4.62, "r²SCAN": 4.6, "PBEsol": 5.01, "LDA": 5.02}, "gap_eV": {"r²SCAN+rVV10": 4.11, "r²SCAN": 4.19, "PBEsol": 3.68, "LDA": 3.61, "HSE06": 5.23}, "lattice_constants_A": {"r²SCAN+rVV10": [5.368, 5.156, 5.163], "r²SCAN": [5.384, 5.168, 5.175], "PBEsol": [5.358, 5.151, 5.159], "LDA": [5.311, 5.112, 5.118]}, "what_explains_them_in_r²SCAN+rVV10": {"angles_deg": [90.2, 99.5, 90.0], "volume_per_cation_site_A3": 35.23, "density_g_per_cm3": 7.705, "by_element": {"Y": {"coordination": 6.7, "bond_A": 2.266, "bader_charge_e": 2.24, "mean_born_charge_e": 3.91, "shift_against_O_pm_per_MV_per_cm": 0.53}, "Hf": {"coordination": 6.6, "bond_A": 2.122, "bader_charge_e": 2.72, "mean_born_charge_e": 5.14, "shift_against_O_pm_per_MV_per_cm": 0.59}, "Zr": {"coordination": 6.6, "bond_A": 2.136, "bader_charge_e": 2.68, "mean_born_charge_e": 5.22, "shift_against_O_pm_per_MV_per_cm": 0.62}, "O": {"coordination": 3.4, "bond_A": 2.136, "bader_charge_e": -1.36, "mean_born_charge_e": -2.59}}, "mean_stress_in_the_plane_GPa": 0.0, "vacancies'_and_guest_anions'_sites": [{"what": "anion vacancy", "bonded_sites": ["Hf", "Hf", "Zr"], "nearest_dopant_A": 3.6}], "effective_polar_frequency_per_cm": 344, "ions'_part_of_the_permittivity_33": {"linear": 15.5, "between fields of ±1 MV/cm": 15.5}}}}, "changes": {"from": "Hf0.5Zr0.5O2 with Y on 6.25% of the cation sites and compensating vacancies on 1.56% of the O sites, as a (001) film at 0% biaxial strain", "the polar phase's static permittivity normal to the film": {"r²SCAN+rVV10": 1.8, "r²SCAN": 2.4, "PBEsol": 1.9, "LDA": 1.1, "methods_agree_on_the_sign": "yes"}, "the polar phase's e33, in C/m²": {"r²SCAN+rVV10": -0.57, "r²SCAN": -0.68, "PBEsol": -0.58, "LDA": -0.5, "methods_agree_on_the_sign": "yes"}, "the polar phase's d33 with its plane clamped, in pm/V": {"r²SCAN+rVV10": -2.03, "r²SCAN": -2.34, "PBEsol": -2.14, "LDA": -1.86, "methods_agree_on_the_sign": "yes"}, "the tetragonal phase's static permittivity normal to the film, with its fourfold axis in the film's plane": {"r²SCAN+rVV10": -24.2, "r²SCAN": -42.3, "methods_agree_on_the_sign": "yes", "note": "In at least one method the other case's tetragonal cell is far from its pure phase."}}, "r²SCAN+rVV10_structure_of_the_polar_phase": {"cell_A": [[10.735, 0.0, 0.0], [0.0, 10.312, 0.0], [-0.009, 0.058, 10.064]], "fractional_positions": {"Y": "0.9889 0.9953 0.9979; 0.7666 0.4844 0.7424", "Hf": "0.9855 0.9910 0.5009; 0.0190 0.7569 0.2494; 0.9839 0.4930 0.4960; 0.0151 0.2575 0.7501; 0.7356 0.7585 0.4992; 0.7336 0.2553 0.4974; 0.4984 0.7629 0.7420; 0.5140 0.7570 0.2493; 0.4860 0.4913 0.0034; 0.4872 0.4892 0.5043; 0.5154 0.2557 0.7511; 0.2659 0.9919 0.2478; 0.2354 0.7558 0.9994; 0.2335 0.7573 0.4981; 0.2332 0.2603 0.0033", "Zr": "0.0170 0.7539 0.7486; 0.9865 0.4918 0.9999; 0.0165 0.2587 0.2499; 0.7669 0.9915 0.7458; 0.7671 0.9959 0.2562; 0.7412 0.7686 0.0199; 0.7640 0.4934 0.2493; 0.7353 0.2568 0.0011; 0.4845 0.9926 0.9978; 0.4838 0.9946 0.4977; 0.5140 0.2580 0.2498; 0.2592 0.9934 0.7503; 0.2662 0.4888 0.7498; 0.2670 0.4935 0.2521; 0.2334 0.2555 0.4998", "O": "0.8532 0.8514 0.8736; 0.8886 0.8567 0.6254; 0.8633 0.8593 0.3797; 0.8823 0.8520 0.1340; 0.9316 0.5955 0.8254; 0.8267 0.5972 0.5607; 0.9356 0.5910 0.3161; 0.8135 0.5904 0.0635; 0.8707 0.3455 0.8774; 0.8899 0.3544 0.6206; 0.8591 0.3602 0.3756; 0.8882 0.3637 0.1277; 0.9283 0.0908 0.8054; 0.8142 0.0869 0.5639; 0.9344 0.0926 0.3241; 0.8134 0.0968 0.0813; 0.6088 0.8569 0.8786; 0.6333 0.8859 0.6277; 0.6094 0.8869 0.3779; 0.6359 0.8978 0.1299; 0.5838 0.6435 0.5982; 0.6837 0.6607 0.3236; 0.5736 0.6541 0.0765; 0.6095 0.3882 0.8770; 0.6318 0.3780 0.6202; 0.6119 0.3930 0.3744; 0.6370 0.3900 0.1256; 0.6769 0.1487 0.8274; 0.5675 0.1519 0.5753; 0.6792 0.1578 0.3254; 0.5636 0.1576 0.0729; 0.3587 0.8576 0.8714; 0.3823 0.8585 0.6194; 0.3596 0.8573 0.3711; 0.3908 0.8577 0.1219; 0.4463 0.5944 0.8291; 0.3276 0.5979 0.5781; 0.4362 0.5954 0.3306; 0.3233 0.5945 0.0760; 0.3634 0.3582 0.8764; 0.3890 0.3578 0.6269; 0.3638 0.3609 0.3782; 0.3865 0.3584 0.1264; 0.4319 0.0878 0.8194; 0.3167 0.0924 0.5730; 0.4315 0.0916 0.3216; 0.3177 0.0908 0.0708; 0.1169 0.8811 0.8700; 0.1372 0.8905 0.6210; 0.1111 0.8908 0.3749; 0.1447 0.8847 0.1285; 0.1872 0.6507 0.8256; 0.0742 0.6532 0.5724; 0.1833 0.6568 0.3248; 0.0685 0.6590 0.0724; 0.1147 0.3896 0.8759; 0.1387 0.3902 0.6261; 0.1123 0.3908 0.3760; 0.1409 0.3986 0.1260; 0.1785 0.1548 0.8287; 0.0681 0.1556 0.5732; 0.1846 0.1561 0.3230; 0.0728 0.1710 0.0775"}}, "notes_on_the_results": {"doubts": ["In every method the tetragonal cell has distorted with the cell's own period, and only 0% of the Hf and Zr that could have eight bonds keep them. That can halve its permittivity."]}, "run_times": ["one phase's search with PET-MAD, and its r²SCAN+rVV10 relaxations in our DFT code, 3 runs (95 atoms): 742 to 1,183 s each on 4 vCPUs (AMD EPYC).", "one phase's search with PET-MAD, and its r²SCAN+rVV10 relaxations in our DFT code, 3 runs (95 atoms): 990 to 1,375 s each on 8 vCPUs (AMD EPYC).", "one phase's r²SCAN+rVV10 relaxations in our DFT code as a clamped film, with starts and steps from PET-MAD, 3 runs (95 atoms): 126 to 627 s each on 8 vCPUs (AMD EPYC, Intel Xeon).", "r²SCAN+rVV10 relaxations and responses to fields and strains, for 3 phases, in our DFT code (95 atoms): 6,009 s on 16 vCPUs (AMD EPYC 9755).", "the phases relaxed again in r²SCAN, in our DFT code, with steps from PET-MAD (95 atoms): 146 s on 8 vCPUs (AMD EPYC).", "r²SCAN relaxations and responses to fields and strains, for 3 phases, in our DFT code (95 atoms): 1,717 s on 16 vCPUs (AMD EPYC).", "the phases relaxed again in PBEsol, in our DFT code, with steps from PET-MAD (95 atoms): 119 s on 8 vCPUs (AMD EPYC).", "PBEsol relaxations and responses to fields and strains, for 2 phases, in our DFT code (95 atoms): 1,311 s on 16 vCPUs (Intel Xeon).", "the phases relaxed again in LDA, in our DFT code, with steps from PET-MAD (95 atoms): 143 s on 8 vCPUs (AMD EPYC).", "LDA relaxations and responses to fields and strains, for 2 phases, in our DFT code (95 atoms): 776 s on 16 vCPUs (AMD EPYC).", "HSE06 single points in our DFT code, with a search for lower electronic states (95 atoms): 32 s on one H100."]}